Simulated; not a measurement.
{"formula": "ScNpO4(OH)2", "space_group": "P-1", "property": "relaxed structure and formation energy", "method": {"name": "r²SCAN", "program": "dft", "known_error": "On compounds of Pa to Cm in our tests, with or without rVV10, it missed over 50 measured formation enthalpies by 0.07 to 0.08 eV per atom and 147 volumes by 2.2% on average."}, "notes": ["The values with spin–orbit coupling rest on a further run, with no atom moved. All the others leave it out. With Pa to Cm we haven't tested the coupling's effect on the formation energy against measurement, and it can differ much between functionals and between programs.", "The hull is built from a list of measured and predicted phases of these elements, in the same method. Most of those were relaxed by a learned potential and then loosely by DFT, which in a few left the potential's cell as it was.", "In our tests the cohesive energies of 22 transition metals missed by 0.4 eV per atom on average, and a compound carries its elements' errors in proportion.", "In our tests the cohesive energies of Th to Cm missed by up to 1 eV per atom.", "The formation energy leaves out zero-point energy, which matters with so much hydrogen.", "A label such as O1 counts that element's sites, in the structure's order.", "Our list of phases has no other structure of this formula, so none was compared.", "Neptunium has no stable isotope, so this crystal is radioactive.", "Where empty 5f levels set the gap, that in r²SCAN can be far narrower than a hybrid functional's, and we haven't tested it against measurement.", "With spin–orbit coupling a gap in r²SCAN is usually too narrow, so it needn't be nearer the real one than the gap without."], "structure": {"cell": {"a": 5.049, "b": 5.215, "c": 5.631, "alpha": 62.97, "beta": 89.53, "gamma": 63.61}, "sites": [["Sc", "1a", 0, 0, 0], ["Np", "1f", 0.5, 0, 0.5], ["O", "2i", 0.0782, 0.5193, 0.24], ["O", "2i", 0.2683, 0.8579, 0.7415], ["O", "2i", 0.382, 0.8737, 0.269], ["H", "2i", 0.1021, 0.503, 0.7619]], "relaxed_in": "r²SCAN", "before_relaxation": {"source": "a calculated one from the Alexandria database", "space_group": "P-1", "cell": {"a": 5.245, "b": 5.419, "c": 5.678, "alpha": 62.34, "beta": 89.77, "gamma": 63.23}, "sites": [["Sc", "1a", 0, 0, 0], ["Np", "1f", 0.5, 0, 0.5], ["O", "2i", 0.095, 0.5186, 0.2386], ["O", "2i", 0.2684, 0.8787, 0.7429], ["O", "2i", 0.3652, 0.8877, 0.2701], ["H", "2i", 0.0826, 0.4986, 0.7651]]}}, "values": {"formation_energy_eV_per_atom": -2.426, "energy_above_hull_meV_per_atom": 59, "cohesive_energy_eV_per_atom": 5.44, "band_gap_eV": 1.22, "gap_is_direct": true, "least_direct_gap_eV": 1.22, "density_g_per_cm3": 5.5, "volume_Å3_per_atom": 11.48, "magnetic_order": "none", "formation_energy_with_spin_orbit_eV_per_atom": -2.46, "band_gap_with_spin_orbit_eV": 1.11, "least_direct_gap_with_spin_orbit_eV": 1.11, "dimensions_of_bonding": 3, "is_polar": false, "nearest_neighbours_Å": {"O–H": 0.97, "Np–O": 1.9, "Sc–O": 2.08}, "neighbours": {"Sc": "6 O (2 at 2.08, 2 at 2.11 and 2 at 2.14 Å) [ScO₆ octahedron]", "Np": "6 O (4 at 1.90 and 2 at 2.31 Å) [NpO₆ octahedron, uneven bonds]", "O1": "1 H at 0.97 Å, 1 Sc at 2.08 Å and 1 Np at 2.31 Å", "O2": "1 Np at 1.90 Å and 1 Sc at 2.14 Å", "O3": "1 Np at 1.90 Å and 1 Sc at 2.11 Å", "H": "1 O at 0.97 Å, facing 1 O at 2.31 Å (O–H···O 142°)"}, "shortest_distances_of_other_pairs_Å": {"Sc–Np": 3.77}, "lowest_mixture_of_other_formulas": [{"formula": "Sc2NpO6", "space_group": "P4_2/mnm", "share_of_atoms": 0.45, "formation_energy_eV_per_atom": -3.502, "structure_is_from": "Alexandria"}, {"formula": "H2O", "space_group": "Cmc2_1", "share_of_atoms": 0.3, "formation_energy_eV_per_atom": -1.045, "structure_is_from": "the Materials Project"}, {"formula": "NpO3", "space_group": "I4/mcm", "share_of_atoms": 0.2, "formation_energy_eV_per_atom": -2.971, "structure_is_by_analogy": true}, {"formula": "O2", "space_group": "C2/m", "share_of_atoms": 0.05, "formation_energy_eV_per_atom": -0.028, "structure_is_from": "the Materials Project"}], "energy_above_that_mixture_meV_per_atom": 59}, "notes_on_the_results": {"notes": ["DFT reaches this structure both by itself and after a learned potential has taken the relaxation's first steps. No distortion of lower symmetry was looked for, except any that an order of spins or orbitals brings, so the crystal may be unstable against one.", "Through its 6 O, Sc shares corners with 6 Np. Through its 6 O, Np shares corners with 6 Sc.", "The formation energy is relative to hcp Sc (ferromagnetic in r²SCAN, unlike the real metal; the moments lower that metal by about 40 meV per Sc atom), α-Np, O₂ molecules and H₂ molecules.", "No moments survive from a start with parallel spins.", "The band gap is direct, at the zone-boundary point k = (0.5, 0.5, 0). The conduction bands are as low at the zone-boundary point k = (0.5, 0, 0), to within 0.01 eV. Here k is in the reciprocal axes of the conventional cell."]}, "run_times": {"relaxation_and_ground_state": ["The learned potential PET-OMat, first guess at the structure, which DFT may not use (10 atoms): 10 s on 4 vCPUs (AMD EPYC).", "r²SCAN single point, 3 runs (10 atoms): from 4 s (60 k-points) to 40 s (80 k-points, spin-polarised) on 4 vCPUs, summing to 74 s.", "r²SCAN single point, 3 runs (10 atoms): from 7 s (392 k-points) to 23 s (80 k-points, spin-polarised) on 16 vCPUs, summing to 42 s.", "r²SCAN relaxation (10 atoms, 80 k-points, 8 steps): 22 s on 16 vCPUs (Intel Xeon).", "r²SCAN relaxation (10 atoms, 48 k-points, 7 steps): 37 s on 4 vCPUs (Intel Xeon).", "r²SCAN single point with band energies (10 atoms, 100 k-points, bands at 259 k-points): 10 s on 16 vCPUs (Intel Xeon).", "r²SCAN single point with band energies (10 atoms, 100 k-points, bands at 37 k-points): 7 s on 4 vCPUs (AMD EPYC).", "r²SCAN+SOC single point with band energies, 2 runs (10 atoms, 60 k-points): 10 s (bands at 14 k-points) and 31 s (with a search for the band edges over many further k-points) on 16 vCPUs (AMD EPYC).", "Together these used 39 vCPU-minutes."]}}